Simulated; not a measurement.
{"step": "SiBr3* → SiBr2* + Br*", "face": "TiSi(210)", "about": "Part of a network of reactions for the thermal atomic layer deposition of TiSi on itself. The slab was cut from the crystal at rev-vdW-DF2's lattice (a = 6.520, b = 3.632, c = 4.994 Å), and is 8.2 Å thick, with its lowest 56% of atoms held and Si outermost. In rev-vdW-DF2 it had the lowest surface energy of 38 endings of 9 low-index faces that aren't polar, each in its smallest cell, at chemical potentials midway between those of the film's equilibria with its two neighbouring solids. In rev-vdW-DF2's tests of this slab with Cl, CO and an adatom, a finer k-mesh than the energies' moved an energy of adsorption by up to 0.005 eV (0.3%), a wider cell (where the site was the same) by 0.006 eV (0.4%), and more held layers by 0.03 eV (1.6%), where the percentages are of those energies' mean size.", "method": "Plane-wave PAW DFT in our DFT code. rev-vdW-DF2 made the structures and vibrations, from starts that learned potentials proposed, and r²SCAN+rVV10, optB88-vdW and RPBE are single points on those structures. optB88-vdW is close kin to rev-vdW-DF2, so their agreement shows little, and RPBE has no dispersion, so it binds large fragments too weakly. A star marks what is adsorbed. Each fragment is alone in its cell on a clean face, where a film that grows is crowded and rough. Energies are electronic, with no zero-point energy unless they say so. The slab is Ti32Si32, with its lowest 36 atoms held, in a cell of 0.97 nm² by 25 Å, with a dipole correction. Its k-mesh is 2×2 shifted for structures and 3×3 shifted for energies, which are extrapolated from a Gaussian smearing of 0.2 eV. Each energy had a search for lower electronic states. rev-vdW-DF2's also tested for a magnet, and the other methods have spin only where it found one. Wavenumbers are with the slab held still, so by the reduced mass the stretch of a bond to one of its atoms is too low, by up to about half where that atom is much the lighter. Reactants and products are each at their lowest found, and apart, from runs that aren't among those timed here. Atoms count as bonded within 1.22 times the sum of their covalent radii plus 0.1 Å, and hollows of different stacking aren't told apart.", "search": "The learned potential PET-MAD began 18 scans and 40 guesses with the bonds half made, and refined the lowest, which it also tried at 24 other places. Another learned potential climbed from 32 copies of the lowest tops. DFT tried 3 of the lowest paths, and a lower one may exist. Moves between sites and conformers are taken to be faster than the step. One calculator jumped between all these structures, which is the likely cause of any warning on its trajectory's energy.", "known_errors": ["Against 15 barriers of small molecules on Ru, Rh, Ir and NiAl, derived from measurements (three are those of functionals that match molecular beams, one of them RPBE), the mean absolute error was 0.41 eV (46% of the mean size) in rev-vdW-DF2, 0.50 (55%) in r²SCAN+rVV10, 0.35 (39%) in optB88-vdW and 0.16 (18%) in RPBE. On average rev-vdW-DF2 put the 7 from the gas 0.56 eV (77%) too low, the 5 splittings on the surface 0.29 eV (31%) too low and the 3 recombinations 0.28 eV (22%) too high. In rev-vdW-DF2, 29 differences between them of over 0.2 eV (0.87 on average) were 58% off, and 86% had the right sign. So rev-vdW-DF2 missed our pass mark (0.2 eV and 25%, with differences under 50% off and 85% right in sign). RPBE met it. Trends between faces are barely tested. No measured case had a halogen, a precursor or a large ligand, or was on Mo or a silicide.", "A random 162 steps were searched again on PET-MAD alone, about three times as hard and from another seed. In rev-vdW-DF2 its top was over 0.1 eV lower (about 14% of a typical barrier) in 24, and that much higher in 11. Only 10 of the lower ones were converged saddles that lead to the products, and those were at most 0.5 eV lower.", "As a test of the program alone, VASP made r²SCAN+rVV10 single points on the same structures for 1099 steps of smaller fragments without spin. Its barriers differed from our DFT code's by a mean 0.004 eV (0.6% of their mean size), and by at most 0.03."], "outcome": "The top is a saddle that was converged on DFT's forces, with a negative curvature along its mode. DFT relaxations from its two sides gave the structures before and after it. Those could stop at 0.05 eV/Å, so either may be a shelf and no true minimum.", "top_above_the_reactants_eV": {"rev-vdW-DF2": 0.07, "r²SCAN+rVV10": 0.11, "optB88-vdW": 0.06, "RPBE": 0.08, "range": "0.05 eV, of values near zero (0.05 eV without RPBE)"}, "reaction_energy_eV": {"rev-vdW-DF2": -0.23, "r²SCAN+rVV10": -0.16, "optB88-vdW": -0.23, "RPBE": -0.13, "range": "0.10 eV, 53% of their mean size (0.07 eV without RPBE)", "signs": "agree"}, "rates": {"about": "By transition-state theory, at kT/h over the highest in free energy of the top and the two sides, with no tunnelling, diffusion or count of equivalent paths. Where two fragments meet, a constant is per site, and is to be multiplied by both coverages. The adsorbate's atoms vibrate harmonically on a rigid slab, with imaginary modes and those under 50 cm⁻¹ raised to that, which understates the entropy of what is loosely bound.", "°C": [200, 300, 400], "forward": {"rev-vdW-DF2_zero_point_change_to_the_top_eV": -0.01, "rev-vdW-DF2_prefactor_over_the_top_at_300_°C_per_s": "3.9e+12", "log10_rate_constant_per_s": {"rev-vdW-DF2": [11.9, 12.0, 12.1], "r²SCAN+rVV10": [11.5, 11.7, 11.9], "optB88-vdW": [12.0, 12.1, 12.2], "RPBE": [11.8, 12.0, 12.1], "range": [0.5, 0.4, 0.3], "range_without_RPBE": [0.5, 0.4, 0.3]}}, "backward": {"rev-vdW-DF2_zero_point_change_to_the_top_eV": 0.0, "rev-vdW-DF2_prefactor_over_the_top_at_300_°C_per_s": "2.0e+12", "log10_rate_constant_per_s": {"rev-vdW-DF2": [9.1, 9.6, 10.0], "r²SCAN+rVV10": [9.5, 10.0, 10.3], "optB88-vdW": [9.1, 9.7, 10.1], "RPBE": [10.0, 10.4, 10.7], "range": [0.9, 0.8, 0.7], "range_without_RPBE": [0.4, 0.4, 0.3]}}}, "in_rev-vdW-DF2": {"apart": {"SiBr3*": "Br to 1 Ti (×2); Si to 1 Ti", "Br*": "Br to 1 Ti", "SiBr2*": "Br to 1 Ti (×2); Si to 1 Si and 1 Ti"}, "along_the_path": {"before": {"eV_against_the_top_on_the_structures_mesh": -0.08, "parting_Si2–Br3_Å": 2.48, "bonded": "Br to 1 Ti (×2); Si to 1 Ti"}, "top": {"eV_against_the_top_on_the_structures_mesh": 0.0, "parting_Si2–Br3_Å": 3.01, "bonded": "Br to 1 Ti (×2); Si to 1 Si and 1 Ti"}, "after": {"eV_against_the_top_on_the_structures_mesh": -0.1, "parting_Si2–Br3_Å": 4.09, "bonded": "Br to 1 Ti (×2); Si to 1 Si and 2 Ti"}}, "at_the_top": {"bonds_to_the_slab_Å": {"Br1–Ti(s)": [2.68], "Si2–Ti(s)": [2.44], "Si2–Si(s)": [2.92], "Br3–Ti(s)": [2.52]}, "own_bonds_Å": {"Br1–Si2": 2.4, "Si2–Br4": 2.26}, "bader_charge_e": -0.84, "bader_charges_e": {"Br1": -0.58, "Si2": 0.9, "Br3": -0.54, "Br4": -0.62}, "work_function_eV": {"clean": 4.59, "with_it": 5.09}, "d_band_centre_of_the_bonded_atoms_when_clean_eV": 1.03, "largest_move_of_a_slab_atom_Å": 0.26, "wavenumbers_cm-1": "74i 27 36 50 62 85 101 116 135 162 292 414", "structure_Å": "Br1 0.00 0.00 2.34; Si2 2.23 -0.44 1.55; Br3 1.92 -3.33 2.33; Br4 3.43 0.24 3.35; Ti(s) -0.17 0.68 -0.25; Ti(s) 2.71 -0.58 -0.84; Si(s) 2.02 2.02 -0.01; Ti(s) 2.09 -3.71 -0.16"}}, "run_times": ["a search for a fragment's poses with the learned potential PET-MAD (68 atoms): 266 s on 16 vCPUs (AMD EPYC).", "a search for a step's saddles with the learned potential PET-MAD (68 atoms): 454 s on 16 vCPUs (Intel Xeon).", "rev-vdW-DF2 search for a saddle and its ends in our DFT code, with the learned potential PET-MAD choosing the steps (68 atoms): 997 s on 16 vCPUs (Intel Xeon).", "rev-vdW-DF2 relaxation of a slab in our DFT code (64 atoms): 52 s on 16 vCPUs (Intel Xeon).", "rev-vdW-DF2 single point on a slab in our DFT code, with a search for lower electronic states, 3 runs (64 to 68 atoms): 60 to 421 s each on 16 vCPUs (AMD EPYC, Intel Xeon).", "r²SCAN+rVV10 single point on a slab in our DFT code, with a search for lower electronic states, 2 runs (64 to 68 atoms): 137 to 346 s each on 16 vCPUs (AMD EPYC, Intel Xeon).", "optB88-vdW single point on a slab in our DFT code, with a search for lower electronic states, 2 runs (64 to 68 atoms): 40 to 72 s each on 16 vCPUs (Intel Xeon).", "RPBE single point on a slab in our DFT code, with a search for lower electronic states, 2 runs (64 to 68 atoms): 25 to 32 s each on 16 vCPUs (AMD EPYC, Intel Xeon).", "searches for saddles and their ends with a learned potential, and not DFT (68 atoms): 16 s on one shared H100.", "rev-vdW-DF2 force constants of an adsorbate by finite differences in our DFT code (68 atoms): 258 s on 16 vCPUs (Intel Xeon)."]}